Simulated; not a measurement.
{"material": "amorphous Al₀.₆Ti₀.₄O₁.₇ on Si", "family": "amorphous insulators on silicon, germanium and other cubic channels", "design": {"channel": "Si", "host": "Al", "guest": "Ti", "share": 0.4, "nitrogen": 0}, "what": "band alignment of amorphous Al₀.₆Ti₀.₄O₁.₇ and Si(001), as the mean of 10 stacks", "method": "A stack is periodic, with two abrupt interfaces on Si(001), and has no native oxide, interlayer, hydrogen or fixed charge. The insulator has just enough extra anions to take the electrons of the faces' cut bonds. The insulator was melted and quenched between the faces by the learned potential PET-MAD, with every mass set to 25 u, under restraints that keep the channel whole, its back bonds free of anions, the anions apart and the film unpolarised. Then r²SCAN relaxed it for up to about eight steps at one k-point, with the channel's inner planes held, and lined up the two sides by the potentials at their atoms. The insulator's edges are medians over 6 cells of the glass alone, which PET-MAD quenched and r²SCAN relaxed. They are from PBE0 with 1/ε∞ of exact exchange, in one snapshot of PET-MAD's zero-point and 300 K vibrations. The channel's edges are HSE06's at r²SCAN's lattice, with the valence edge raised as spin–orbit coupling raises r²SCAN's. The code is our DFT code, but for the channel's lattice and spin–orbit shift and the glass's ε∞, which are VASP's. The optical permittivity is from r²SCAN in VASP.", "check_against_measurements": {"summary": "This method failed its check, against internal photoemission from one group on 12 channels and photoemission from seven groups on silicon. Between channels, a change in the insulator's conduction edge over the channel's valence edge was 0.68 eV off (root mean square), where 0.5 was allowed and predicting no change gives 0.70. A change of insulator was 0.69 eV off for electrons, against 0.64, and 0.87 for holes, against 0.92. Without silica, both were about twice as far off as predicting no change. Against internal photoemission, the conduction edges of insulators other than silica lay 0.5 eV too low on silicon, on average, and 0.5 eV too high on germanium. Barriers for holes were 0.7 eV too high on average, and Al₂O₃'s and HfO₂'s on silicon 0.9 to 2.3 eV too high. Nine of the alloy channels weren't compared, SiGe among them. The channel's gap, which the barrier for electrons subtracts, is unchecked, as are the density, the permittivity and the bonds.", "properties": {}}, "caveats": ["The potential feels no long-range field, and it sets where the ions near the interface end up, and so the interface's dipole. Melting eight pairs again in r²SCAN moved their mean barriers by up to 0.7 eV, and the standard errors leave that out.", "A stack has a gap if r²SCAN gives it over 0.3 eV at its one k-point. The others are averaged in, and the mean is unsound if they are the majority.", "By our own rule, a cell is partly crystallised if its cations' strongest Bragg peak is over half a perfect crystal's. Glassy ones have 0.15 to 0.4 of it, and some lie between.", "The hybrid's gaps of these glasses can miss those of real films by about 2 eV either way. Silica's is 9.9 eV against a measured 8.9 (Afanas'ev and Stesmans, 2000)."], "why_null": "On silicon, melts by this potential put the conduction edges of Al₂O₃, AlN and ZrO₂ 0.9 to 1.7 eV below those from internal photoemission, so such melts' barriers are left null where the cations are mostly Al or mostly Zr.", "against_photoemission": "This very pair wasn't compared. In the check's Al₂O₃ on Si, the insulator's conduction edge over the channel's valence edge is 1.37 eV below the median of 4 series of measurements (whose values span 0.6 eV), and the barrier for holes is 1.87 eV above the median of 6 series of measurements (whose values span 1.0 eV). This design may miss by another amount.", "percent_of_stacks_with_a_gap": 0.0, "channel_gap_ev": 1.117, "values": {"electron_barrier_ev": null, "hole_barrier_ev": null, "insulator_gap_ev": 5.855, "density_g_cm3": 3.096, "optical_permittivity": 3.406}, "standard_errors_of_sampling": {"electron_barrier_ev": null, "hole_barrier_ev": null, "insulator_gap_ev": 0.078, "density_g_cm3": 0.024, "optical_permittivity": 0.023}, "standard_deviation_between_stacks_ev": 0.227, "with_the_glass_edges_from": {"r2scan": {"electron_barrier_ev": null, "hole_barrier_ev": null}, "hse06": {"electron_barrier_ev": null, "hole_barrier_ev": null}, "dielectric_dependent_pbe0_at_rest": {"electron_barrier_ev": null, "hole_barrier_ev": null}}, "partly_crystallised_but_counted_with_the_rest": {"stacks": "0 of 10", "cells_of_the_glass": "0 of 6"}, "definitions": "The barrier for holes is the channel's valence edge less the insulator's, and that for electrons is the insulator's conduction edge less the channel's. By our own rule, the glass's valence edge passes over one filled level for every 20 anions, which in oxides usually puts it 0.2 to 0.7 eV under the highest, and with nitrogen can put it further. Its conduction edge passes over up to as many empty levels that are spread over fewer than ten atoms.", "run_times": ["r²SCAN and HSE06 on the channel's crystal in our DFT code (8 atoms): 26 s on 16 vCPUs (Intel Xeon).", "melt, quench and vibrations of the glass with PET-MAD, 6 runs (116 atoms): 2,642 to 3,675 s each on 4 vCPUs (AMD EPYC).", "r²SCAN relaxation of the glass in our DFT code, 6 runs (116 atoms): 158 to 396 s each on 16 vCPUs (AMD EPYC, Intel Xeon).", "levels of the glass in our DFT code, once with HSE06 and twice with dielectric-dependent PBE0, 6 runs (116 atoms): 231 to 496 s each on 16 vCPUs (AMD EPYC, Intel Xeon).", "melt and quench of the insulator on the channel with PET-MAD, 10 runs (231 atoms): 546 to 1,390 s each on 16 vCPUs (AMD EPYC, Intel Xeon).", "r²SCAN relaxation of the stack in our DFT code, 10 runs (231 atoms): 134 to 501 s each on 16 vCPUs (AMD EPYC, Intel Xeon)."]}